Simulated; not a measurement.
{"formula": "SeF", "space_group": "P1", "property": "band gap", "method": {"name": "HSE06, without phonons or spin–orbit coupling, but for the values that name the coupling", "program": "dft", "known_error": "In our tests on 150 semiconductors to which it gave 1 to 4 eV, HSE06 missed the measured gap by 0.3 eV on average, and was up to about 1 eV too narrow in ionic ones."}, "notes": ["HSE06's band edges were sought on its k-mesh, at points where the ground state's bands lie at or near their edges, and where its own levels pointed to a narrower gap. So a place that symmetry doesn't fix is usually taken from those bands, and is only rough.", "In our tests on 16 gaps under 4 eV, HSE06 with the coupling was 0.2 eV narrower than measured on average, and it can be 1 eV narrower in an ionic crystal.", "Coordinates of k are in the reciprocal axes of the conventional cell."], "values": {"band_gap_eV": 1.8, "gap_type": "indirect", "valence_top_at": "near k = (0.38, 0.38, −0.57)", "conduction_bottom_at": "zone-boundary point k = (0.5, 0, −0.5)", "least_direct_gap_eV": 2.14, "least_direct_gap_at": "zone-boundary point k = (0.5, 0, −0.5)", "band_gap_with_spin_orbit_eV": 1.71}, "structure": {"cell": {"a": 4.874, "b": 4.861, "c": 7.541, "alpha": 100.57, "beta": 103.21, "gamma": 105.19}, "sites": [["Se", "1a", 0, 0, 0], ["Se", "1a", 0.0069, 0.6572, 0.6195], ["Se", "1a", 0.3664, 0.8581, 0.189], ["Se", "1a", 0.5623, 0.6185, -0.0212], ["F", "1a", 0.131, 0.9684, 0.5235], ["F", "1a", 0.6583, 0.6945, 0.5509], ["F", "1a", 0.8182, 0.3326, 0.6877], ["F", "1a", 0.9585, 0.4286, 0.4031]], "relaxed_in": "r²SCAN+rVV10", "starting_structure": "a calculated one from the Alexandria database"}, "ground_state": {"method": "r²SCAN+rVV10", "program": "dft", "energy_above_hull_meV_per_atom": 40, "band_gap_eV": 1.18, "magnetic_order": "none"}, "notes_on_the_results": {"notes": ["The gap with spin–orbit coupling is HSE06's, less the 0.09 eV that the coupling takes from the gap in r²SCAN on this structure.", "The remaining notes are on the crystal's structure and ground state.", "Another structure of this formula, one from Alexandria in space group P1 too but with its atoms arranged differently, lies 7 meV per atom below the crystal."]}, "run_times": {"this_property": ["HSE06 single point with band energies (8 atoms, 120 k-points, bands at 3 k-points): 31 s on 16 vCPUs (AMD EPYC).", "r²SCAN single point (8 atoms, 75 k-points): 11 s on 4 vCPUs (AMD EPYC).", "r²SCAN single point (8 atoms, 294 k-points): 12 s on 16 vCPUs (AMD EPYC).", "r²SCAN single point with band energies (8 atoms, 75 k-points, bands at 226 k-points): 10 s on 16 vCPUs (AMD EPYC).", "r²SCAN single point with band energies, 2 runs (8 atoms, 75 k-points): 12 s (bands at 15 k-points) and 19 s (bands at 51 k-points) on 4 vCPUs (AMD EPYC).", "r²SCAN+SOC single point with band energies (8 atoms, 75 k-points, with a search for the band edges over many further k-points): 25 s on 16 vCPUs (AMD EPYC).", "Together these used 24 vCPU-minutes.", "Of these, the runs added for a study of the band edges with spin–orbit coupling (methods run: r²SCAN, r²SCAN+SOC) used 15 vCPU-minutes.", "A calculation may also rest on runs that weren't added for it."]}}